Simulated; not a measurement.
{"defect": "Hf in place of In", "place": "3.1 Å into the amorphous In₃GaZn₂O₈ from interface 1, amorphous In₃GaZn₂O₈ under amorphous HfO₂", "stack": "amorphous HfO₂ on amorphous In₃GaZn₂O₈", "series": ["Hf on the In site of amorphous In₃GaZn₂O₈ in a stack of amorphous HfO₂ on amorphous In₃GaZn₂O₈, by its depth at interface 1, amorphous In₃GaZn₂O₈ under amorphous HfO₂"], "model": "The clean cell has 260 atoms and is 11.0 × 11.0 Å in the plane. It repeats 14 Å of amorphous In₃GaZn₂O₈ and 12 Å of amorphous HfO₂, with no vacuum. The periodic stack has 14 Å of amorphous In₃GaZn₂O₈ and 12 Å of amorphous HfO₂, with two abrupt interfaces and no hydrogen. Both glasses were melted and quenched together, with walls to keep their cations from mixing, on the learned potential NEP89, and then annealed on the learned potential PET-MAD, while a restraint kept the layers from polarising along the normal. This one was chosen from 8 that r²SCAN relaxed, by their energies, gaps, built-in fields and odd coordinations. It was quenched as InGaZnO₄, and In then replaced half of the Ga, evenly in depth and on the sites with more neighbours. r²SCAN aged it by keeping whichever of 812 local disturbances lowered it, and relaxed its atoms and its period at a fixed area. The glass rearranged on that replacement, with atoms moving by up to 2.3 Å, so a site may have other neighbours than in the InGaZnO₄ stack. The disorder of so small a cell leaves a built-in field of about 0.4 V/nm in the amorphous In₃GaZn₂O₈, in r²SCAN. It is one model of many possible local structures.", "method": "Plane-wave PAW DFT in our DFT code, with waves that fade out about a cutoff of 510 eV and end at 561, the one k-point (¼, ¼, ¼) and 0.01 eV of Gaussian smearing. The meta-GGA r²SCAN and the screened hybrid HSE06 each relaxed all the atoms, at a fixed lattice. The learned potential PET-MAD, which knows no charge, relaxed 46 starts near this site and proposed 14 forms. Rough neutral single points, and then the relaxed states' orbitals, suggested which charges could be stable with the Fermi level between about -0.3 and 2.5 eV on HSE06's scale below. No charge past ±4 was tried, nor past ±2 in a cell that differs from the clean one only by an O atom or an added H. r²SCAN relaxed the likeliest forms, and some that were built by rule, with the charge +1 or 0. In each charge that it held, it also relaxed any new form among the lowest two that another learned potential found from those forms and 32 or more distortions. That search had two rounds, whose starts and forms are counted together, repeats included. The second had more and other distortions, and handed up to twice as many forms to r²SCAN. HSE06 relaxed the lowest of them and further starts, with the charge +1 or 0. Each charge's lowest state was then solved again, in every functional, with a free spin and a search for lower electronic states. A charge counts only if it stays at the defect. Its periodic images are removed by this study's own solution of Komsa and Pasquarello's model, with a Gaussian charge and a fitted dipole between layers of calculated permittivity, lined up at the far atoms. As a check, HSE06 relaxed each state again in a cell of twice the area, without that search. A layer's band edges are calculated apart, in the same functional on a k-mesh, and lined up by the potential at its inner atoms. They are the bulk material's, and lack a thin layer's confinement, though a monolayer's are those of the lone sheet. A crystal's have r²SCAN's shift from spin–orbit coupling, which nothing else has, and a glass's lie in the tails of its bands. No energy has vibrations or temperature.", "known_errors": "Against 10 measured levels of dangling bonds at Si and SiC under SiO₂, HSE06 was 0.58 eV off on average (28% of the gap). That failed our check, as it did no better between like cases than predicting no change. On Si its +1/0 levels were on average 0.31 eV too low (28%), and its 0/−1 levels 0.13 eV too high (12%). On SiC those of a C adatom over a second-layer C, which may not be the measured centre, were 2.01 eV too high (62%). Against 46 measured levels of main-group defects in bulk crystals, placed in the middle of such stacks' channels, HSE06 gave a value for 43, and was 0.13 eV off on average (7% of the gap). That missed our marks, but beat predicting no change between like cases. Against 24 measured levels of transition metals placed likewise, HSE06 was 0.18 eV off on average (13% of the gap). That passed our check. Against 9 measured levels in insulators, which are less surely assigned, HSE06 gave a value for 7, and was 0.54 eV off on average (8% of the insulator's calculated gap), mostly too low. That missed our marks, but beat predicting no change between like cases. Against 36 measured valence offsets at insulators, HSE06 was 0.73 eV off on average (36% of their size), mostly too low. That missed our marks, but beat predicting no change between like cases. HSE06's isotropic hyperfine couplings were a median of 22% from 9 measured ones. That missed our marks, but beat predicting no change between like cases. A 4×4 k-mesh moved r²SCAN's formation energies of seven defects by up to 0.03 eV (about 1%) in a stack on Si that is 12 Å wide, and a Si vacancy's by 0.18 eV (about 5%) in one of 11 Å. The search for forms had one round unless the method says two, and it can miss a lower one, above all in a glass. After one round, a harder search put some charge over 0.1 eV lower in r²SCAN in 18 of 70 random defects, by 0.55 eV on average (19% of those formation energies) and up to 1.3. After two, a third round did so in 8 of 50 others, by 0.47 eV on average (23% of those formation energies) and up to 1.0. A state with fewer than two unpaired electrons had our DFT code's light search for lower electronic states, and its standard one lowered none of 180 such states. In 139 defects, VASP's r²SCAN levels on the same structures differed by 0.02 eV on average (0.8% of the first layer's HSE06 gap).", "notes": ["None of the other charges that were tried gave HSE06 a deep level in that range. This cell can't show a shallow level."], "conventions": "Edges, levels and orbitals count from each functional's own valence edge of amorphous In₃GaZn₂O₈, where that layer comes nearest to the defect. A formation energy has the Fermi level there, and exchanges atoms with hcp Hf and tetragonal In. A solid element has its r²SCAN structure, a dense k-mesh, and no spin unless it's Cr, Mn, Fe, Co or Ni. A hybrid's energy for a metal is a doubtful zero, as the program often warned there of an unstable state, and its search lowered Co and Ni by 0.1 to 0.3 eV an atom. Atoms keep their numbers in the clean stack. The near atoms' places count from the defect's centre, with z across the layers. Each is at its periodic image nearest that, so a bond may cross the cell's edge. An IAO charge is an atom's charge in our DFT code's intrinsic atomic orbitals.", "the_site_in_the_clean_stack_in_HSE06": {"atoms": [{"atom": "In5", "bonds_angstrom": ["O 2.017", "O 2.087", "O 2.123", "O 2.199", "O 2.416"], "iao_charge": 1.2}]}, "band_edges_eV": {"HSE06": {"amorphous In₃GaZn₂O₈": {"valence": 0.0, "conduction": 2.26}, "amorphous HfO₂": {"valence": -0.29, "conduction": 5.26}}, "HISS": {"amorphous In₃GaZn₂O₈": {"valence": 0.0, "conduction": 3.19}, "amorphous HfO₂": {"valence": -0.33, "conduction": 6.02}}, "TASK": {"amorphous In₃GaZn₂O₈": {"valence": 0.0, "conduction": 2.07}, "amorphous HfO₂": {"valence": -0.46, "conduction": 4.86}}, "r²SCAN": {"amorphous In₃GaZn₂O₈": {"valence": 0.0, "conduction": 1.18}, "amorphous HfO₂": {"valence": -0.39, "conduction": 4.06}}}, "lowest held charges as the Fermi level rises through the gap of amorphous In₃GaZn₂O₈": {"HSE06": ["+1"], "HISS": ["+1"], "TASK": ["+1"], "r²SCAN": ["+1"]}, "charge_states": [{"charge": "+1", "formation_energy_eV": {"HSE06": -7.48, "HISS": -8.25, "r²SCAN": -6.37}, "in_HSE06": {"net_spin_moment_mu_B": 0, "atoms": [{"atom": "Hf261", "bonds_angstrom": {"O250": 1.961, "O105": 2.076, "O249": 2.109, "O218": 2.151, "O191": 2.171, "O195": 2.172}, "iao_charge": 1.55}, {"atom": "Ga20", "bonds_angstrom": {"O197": 1.907, "O83": 1.917, "O82": 1.967, "O112": 1.991, "O227": 2.021}, "iao_charge": 1.05, "iao_charge_in_the_clean_stack": 1.03}, {"atom": "O218", "bonds_angstrom": {"In15": 2.099, "Hf261": 2.151, "Zn42": 2.192, "In9": 2.42}, "bond_angles_degrees": [91.1, 92.0, 93.3, 93.6, 116.3, 150.7], "iao_charge": -0.9, "iao_charge_in_the_clean_stack": -0.91}], "new_bonds_angstrom": {"O105–Hf261": 2.08, "O191–Hf261": 2.17, "O195–Hf261": 2.17, "O218–Hf261": 2.15, "O249–Hf261": 2.11, "O250–Hf261": 1.96}, "broken_bonds_angstrom": {"Ga20–O218": 2.62}, "largest_move_of_a_host_atom_angstrom": {"within 5 Å": 0.41, "beyond": 0.1}, "included_correction_for_periodic_images_eV": 0.08, "near_atoms_angstrom": {"Hf261": [0.0, 0.0, 0.0], "O250": [0.12, 1.94, 0.28], "O105": [1.49, -0.62, -1.31], "O249": [-1.02, -1.57, -0.98], "O218": [-1.97, 0.77, -0.42], "O191": [1.66, -0.38, 1.35], "O195": [-0.98, -0.58, 1.85], "In2": [-1.67, -2.44, 0.91], "In15": [-2.4, 1.13, 1.6], "Zn42": [-2.19, -0.44, -2.24], "Ga11": [1.25, -2.04, 2.12], "O260": [-0.85, 0.96, -2.95], "In3": [0.6, -2.71, -1.68], "O78": [0.36, -3.09, 0.94], "In9": [-1.03, 2.62, -1.66], "In26": [3.3, -0.07, -0.18], "Ga19": [1.6, 3.02, 0.35], "O112": [-4.22, -0.08, -1.85], "O82": [-3.85, 2.45, 0.77], "O83": [-3.2, 2.58, -2.26], "Ga20": [-4.35, 1.71, -0.98], "O227": [5.46, 0.52, 0.12], "O197": [5.3, 2.95, -1.51]}}, "change of HSE06's formation energy in a cell of twice the area, eV": 0.01, "higher_forms_without_the_electronic_search": {"r²SCAN": [{"eV_higher": 0.28, "net_spin_moment_mu_B": 0, "new_bonds_angstrom": {"O105–Hf261": 2.04, "Hf144–O195": 2.48, "O191–Hf261": 2.43, "O218–Hf261": 2.13, "O249–Hf261": 2.07, "O250–Hf261": 2.02, "O260–Hf261": 2.12}, "broken_bonds_angstrom": {"Ga20–O218": 2.5, "Zn42–O260": 2.63}}]}}], "to_add_to_HSE06's_formation_energies_eV": {"with Hf from amorphous HfO₂ that is in equilibrium with the element O": 10.39}, "charges_tried_and_not_held": {"HSE06": {"0": "an electron lay in the stack's own empty states, wholly or in part"}, "r²SCAN": {"0": "an electron lay in the stack's own empty states, wholly or in part"}}, "agreement_of_the_functionals": {"formation_energies_of_one_sign": "1 of 1"}, "run_times": ["r²SCAN relaxation in our DFT code, 9 runs (260 atoms): 135 to 673 s each on 16 vCPUs (AMD EPYC, Intel Xeon).", "search of the defect's forms with the learned potential PET-MAD, 2 runs (260 atoms): 265 to 361 s each on 16 vCPUs (AMD EPYC).", "r²SCAN single point with a search for lower states in our DFT code, 2 runs (260 atoms): 209 to 259 s each on 32 vCPUs (AMD EPYC, Intel Xeon).", "r²SCAN rough single points on the proposed forms in our DFT code, 2 runs (260 atoms): 138 to 149 s each on 16 vCPUs (AMD EPYC).", "relaxations with a learned potential, and not DFT, 2 runs (260 atoms): 8 to 16 s each on one shared H100.", "HSE06 relaxation in our DFT code, 3 runs (260 atoms): 23 to 35 s each on one H200.", "HSE06 single point with a search for lower states in our DFT code (260 atoms): 1,199 s on 32 vCPUs (AMD EPYC).", "HSE06 single point with a search for lower states in our DFT code (260 atoms): 63 s on one H200.", "HISS single point with a search for lower states in our DFT code (260 atoms): 77 s on one H200.", "HISS single point with a search for lower states in our DFT code (260 atoms): 1,479 s on 32 vCPUs (AMD EPYC).", "TASK single point with a search for lower states in our DFT code, 2 runs (260 atoms): 177 to 257 s each on 32 vCPUs (AMD EPYC).", "HSE06 relaxation in our DFT code (520 atoms): 41 s on one H100.", "HSE06 relaxation in our DFT code (520 atoms): 3,307 s on 60 vCPUs (Intel Xeon)."]}